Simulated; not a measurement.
{"formula": "Y3ReO7", "space_group": "C222_1", "property": "electric field gradients and quadrupole couplings", "method": {"name": "r²SCAN", "program": "dft", "known_error": "In our tests on 74 crystals, none a known magnet or with a U, 83 quadrupole couplings lay typically 10% from the measured ones, but small ones can be far off, and in four salts with nearly degenerate d orbitals Fe's Mössbauer splittings were mostly 1.6 to 3 times too large."}, "notes": ["The gradients are for atoms at rest. Vzz is the tensor's principal value of largest size. A coupling is the size of eQVzz/h, for the isotope's tabulated quadrupole moment Q (Stone, IAEA, INDC(NDS)-0833, 2021). A site's number counts its element's sites in the structure's order. The gradients are calculated with harder PAW data than usual, which can change the gradients at elements other than Re by about a tenth.", "Spin–orbit coupling is left out, which can move the gradients at and beside Re. In our tests it moved some heavy elements' by next to nothing, and Bi's in Bi₂Se₃ by over half.", "The gradients are those of the magnetic state, whose order, uneven filling of the orbitals or slight distortion can give a site a gradient or an asymmetry that the structure's symmetry forbids. Where it makes a site's atoms differ, the largest is given. An NQR line leaves out the hyperfine field of that order, which would split it.", "The remaining notes are on the crystal's structure and ground state.", "The magnetic orders were compared without spin–orbit coupling, which is strong on Re, and can change which is lowest.", "r²SCAN can choose the wrong magnetic order, or give one to a crystal that really has none."], "caution": "Some of these results are doubtful; see the notes after them.", "values": {"sites": {"Y1": {"Vzz_1e21_V_per_m2": 11.8, "asymmetry": 0.64}, "Y2": {"Vzz_1e21_V_per_m2": -6.76, "asymmetry": 0.59}, "Re": {"Vzz_1e21_V_per_m2": -15.0, "asymmetry": 0.91, "Vzz_axis": "towards a neighbouring O", "isotope": "187Re", "quadrupole_coupling_size_MHz": 703, "highest_NQR_line_MHz": 189}, "O1": {"Vzz_1e21_V_per_m2": 1.12, "asymmetry": 0.1, "isotope": "17O", "quadrupole_coupling_size_MHz": 0.69, "highest_NQR_line_MHz": 0.207}, "O2": {"Vzz_1e21_V_per_m2": 5.31, "asymmetry": 0.67, "isotope": "17O", "quadrupole_coupling_size_MHz": 3.29, "highest_NQR_line_MHz": 0.918}, "O3": {"Vzz_1e21_V_per_m2": 2.4, "asymmetry": 0.79, "isotope": "17O", "quadrupole_coupling_size_MHz": 1.48, "highest_NQR_line_MHz": 0.406}, "O4": {"Vzz_1e21_V_per_m2": -4.22, "asymmetry": 0.55, "isotope": "17O", "quadrupole_coupling_size_MHz": 2.61, "highest_NQR_line_MHz": 0.745}, "O5": {"Vzz_1e21_V_per_m2": -3.12, "asymmetry": 0.99, "isotope": "17O", "quadrupole_coupling_size_MHz": 1.93, "highest_NQR_line_MHz": 0.512}}}, "structure": {"cell": {"a": 7.478, "b": 10.467, "c": 7.395}, "sites": [["Y", "4a", 0.0379, 0, 0], ["Y", "8c", 0.2321, 0.2676, 0.7569], ["Re", "4a", 0.502, 0, 0], ["O", "4b", 0, 0.13, 0.25], ["O", "4b", 0, 0.5727, 0.25], ["O", "4b", 0, 0.8631, 0.25], ["O", "8c", 0.1748, 0.3705, 0.038], ["O", "8c", 0.2029, 0.378, 0.4762]], "relaxed_in": "r²SCAN", "starting_structure": "a calculated one from the Materials Cloud three-dimensional crystals database, as copied in the data set Massive Atomic Diversity"}, "ground_state": {"method": "r²SCAN", "program": "dft", "energy_above_hull_meV_per_atom": 24, "magnetic_order": "antiferromagnetic"}, "notes_on_the_results": {"notes": ["By Löwdin's projections, Re's d orbitals hold 4.76 electrons, and dxy + dx²−y² − (dxz + dyz)/2 − dz² is −0.38, with z along the axis of Vzz. These counts move charge from anions to cations, so they compare only between sites with like neighbours, and to about 0.03 electron. A positive imbalance makes Vzz more positive, but uneven p orbitals, which aren't counted, often outweigh it.", "Where the asymmetry is near 1, Vzz's sign and axis say little.", "The remaining notes are on the crystal's structure and ground state.", "Without a U, the gap in r²SCAN of a compound with moments on an open d shell can be several times too narrow."]}, "run_times": {"this_property": ["r²SCAN single point with electric field gradients (22 atoms, 128 k-points, spin-polarised, 800 eV cutoff): 2.7 min on 16 vCPUs (AMD EPYC).", "r²SCAN single point (22 atoms, 128 k-points, spin-polarised): 43 s on 16 vCPUs (AMD EPYC).", "Together these used 55 vCPU-minutes."]}}